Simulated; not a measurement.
{"formula": "KHgSb", "space_group": "P6_3/mmc", "property": "optical response and colour of a metal", "method": {"name": "r²SCAN+rVV10", "program": "dft", "known_error": "In our tests on 21 metals, its reflectance near 633 nm missed the measured one by 4 percentage points in the median, but by 19 to 28 in copper, TiN and AuAl₂, and in an earlier test by 38 in VN."}, "notes": ["The spectrum is that of independent particles, without local fields or spin–orbit coupling. The free electrons' damping isn't calculated, but taken as 0.1 eV. The transitions between bands are smeared by 0.1 eV, and their lifetimes, which would smooth peaks and dips, are left out.", "A reflectance is a flat surface's at normal incidence, and the colour is that of its mirror reflection in daylight. They and ε are means over polarisations. The film is free-standing and has that mean ε, and the sunlight is AM1.5G. The sphere is far smaller than the wavelength, and a value for a range is a mean over photon energy.", "The remaining notes are on the crystal's structure and ground state.", "The ground state's two gaps alone don't show whether spin–orbit coupling has inverted the bands."], "caution": "Some of these results are doubtful; see the notes after them.", "values": {"unscreened_plasma_energy_of_free_electrons_eV": null, "polarisation_of_plasmon_and_onset": "none, as they are those of the mean ε", "lowest_plasmon_eV": null, "interband_onset_eV": null, "reflectance_percent": {"450 nm": 45, "550 nm": 44, "633 nm": 34, "650 nm": 33}, "permittivity_at_633_nm": {"ε1": 13, "ε2": 5.8}, "interband_ε2": {"0.5 eV": 11, "0.75 eV": 9.4, "1 eV": 8.9, "1.25 eV": 6.8, "1.5 eV": 6.0, "2 eV": 5.9, "3 eV": 15, "5 eV": 3.3}, "colour_CIELAB": {"L*": 71, "a*": -6, "b*": -4, "C*": 7}, "sunlight_absorbed_by_an_opaque_piece_percent": 63, "daylight_through_a_10_nm_film_percent": 31, "width_of_hyperbolic_range_eV": 0.0, "absorption_of_a_small_sphere_in_water_um2_per_um3": {"400 to 700 nm": 9.1, "700 to 1350 nm": 3.1}, "mean_interband_ε2_from_800_to_2500_nm": 8.3}, "structure": {"cell": {"a": 4.823, "c": 9.941}, "sites": [["K", "2a", 0, 0, 0], ["Hg", "2c", "1/3", "2/3", 0.25], ["Sb", "2d", "1/3", "2/3", 0.75]], "relaxed_in": "r²SCAN+rVV10", "starting_structure": "a calculated one from the Materials Project"}, "measured": ["The measured band gap is about 0.2 eV, an indirect gap, at 10 K, by angle-resolved photoemission, on a single crystal, taken here to be of the form with space group P6_3/mmc (Liang et al., Physical Review B, 2017).", "Another published value of the band gap is 0.46 eV, with potassium dosed on the surface, at 30 K, by angle-resolved photoemission, on a single crystal, taken here to be of the form with space group P6_3/mmc (Ma et al., Science Advances, 2017).", "A measured gap includes the effects of vibrations and of spin–orbit coupling, which usually narrow it, and an optical one is lower again by the exciton's binding. Where the gap is indirect, a value that isn't said to be direct or indirect may be the lowest direct gap."], "ground_state": {"method": "r²SCAN+rVV10", "program": "dft", "energy_above_hull_meV_per_atom": 0, "magnetic_order": "none"}, "notes_on_the_results": {"notes": ["A gap has been measured in this crystal, though the bands that are used here have none. So it may really be no metal, and the results hold only for the calculated state.", "In this method it is a semimetal, whose few free carriers depend on how the Fermi level is smeared. Their plasma energy comes out about 0.9 eV (1.1 across c and 0.2 along c), which is too rough to count as a value, and the plasmon gets none either.", "Up to 8 eV, the mean ε₂ of the transitions between bands has local peaks of 20 at 2.7 eV and 3.9 at 7.1 eV. It is already over 1 at 0.3 eV, the lowest energy that is looked at, so no onset is given.", "At 633 nm, by axis, ε is 14 + 8.7i across c and 9.4 + 0.08i along c. Depending on the polarisation, it reflects 38% across c and 26% along c, a contrast of 13 points by the unrounded values.", "The absorption of a small sphere of it in water has no strong, clear peak between 0.5 and 5 eV, but rises to 121 μm² per μm³ by 5 eV. The sphere's plasmon needs ε₁ near −3.5 and a small ε₂.", "From 2.81 eV to 7.17 eV, ε₁ is negative for one polarisation and positive for another. But to count as hyperbolic it has to be larger in size than ε₂ in both, and no such range is 0.05 eV wide. Within that stretch it comes nearest at 4.56 eV, where ε is −4.4 + 4.4i across c and 3.3 + 3.8i along c.", "The remaining notes are on the crystal's structure and ground state.", "The ground state's bands, in r²SCAN+rVV10, touch or overlap only slightly, and that functional can close a real gap."]}, "run_times": {"this_property": ["r²SCAN+rVV10 single point with independent-particle optics (6 atoms, 405 k-points, 54 empty bands): 10 min on 4 vCPUs (AMD EPYC)."]}}